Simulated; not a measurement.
{"formula": "Sr2ZrOsO6", "space_group": "C2/m", "property": "magnetic ground state among collinear orders", "method": {"name": "r²SCAN", "program": "dft", "known_error": "On oxides and halides that come out as metals without a U in our tests, it told rightly whether a magnet has a net moment or is an antiferromagnet in 25 of 44, and gave moments to 32 of 38 that have no magnetic order. Its competing phases and elements may have used any of our builds. Put on one zero, their energies agreed within 0.13 meV per atom in nine of ten, but about one magnetic run in fifty ended in another state."}, "notes": ["The moments are spins alone, and a site's is that within a sphere whose radius is about 0.4 of its atom's shortest bond. That holds only a third to three quarters of a 4d or 5d ion's spin.", "A label such as O1 counts that element's sites, in the structure's order.", "The values with spin–orbit coupling rest on a further run, with no atom moved and the spins started along c. All the others leave it out.", "Without a U, r²SCAN can turn an insulating oxide or halide with moments into a metal.", "The magnetic orders were compared without spin–orbit coupling, which is strong on Os, and can change which is lowest.", "r²SCAN can give a metal moments that are too large, or that the real one lacks, and can choose the wrong order."], "caution": "Some of these results are doubtful; see the notes after them.", "values": {"magnetic_order": "ferromagnetic", "kind_of_order_is_decided_in_this_method": true, "net_moment_μB_per_formula_unit": 2.0, "magnetisation_T": 0.18, "site_moments_μB": {"Os": 0.99, "O1": 0.09, "O2": 0.08}, "spin_polarisation_at_fermi_level_percent": -100, "whole_band_gap_of_the_insulating_spin_eV": 2.79, "with_spin_orbit": {"sizes_of_spin_moments_μB": {"Os": 0.92}, "net_spin_moment_μB_per_formula_unit": 1.88}, "without_it_on_the_same_k_points": {"sizes_of_spin_moments_μB": {"Os": 0.99}, "net_spin_moment_μB_per_formula_unit": 2.0}, "list_of_orders": [{"order": "parallel spins", "energy_meV_per_magnetic_atom": 0}, {"order": "spins opposed in 3/10 of the Os–Os pairs at 5.69 Å and none at 5.74 Å", "energy_meV_per_magnetic_atom": 37}, {"order": "spins opposed in 2/5 of the Os–Os pairs at 5.69 Å and all at 5.74 Å", "energy_meV_per_magnetic_atom": 69}, {"order": "spins opposed in 3/5 of the Os–Os pairs at 5.69 Å and all at 5.74 Å", "energy_meV_per_magnetic_atom": 78}]}, "structure": {"cell": {"a": 9.858, "b": 5.685, "c": 5.741, "beta": 125.42}, "sites": [["Sr", "4i", 0.2485, 0, 0.7444], ["Zr", "2a", 0, 0, 0], ["Os", "2d", 0, 0.5, 0.5], ["O", "4i", 0.2554, 0, 0.1987], ["O", "8j", 0.0298, 0.255, 0.285]], "relaxed_in": "r²SCAN", "starting_structure": "a calculated one, made by putting other elements into a structure from the Materials Project or the Crystallography Open Database and relaxing it with the learned potential PET-OMat"}, "ground_state": {"method": "r²SCAN", "program": "dft", "energy_above_hull_meV_per_atom": 21}, "notes_on_the_results": {"notes": ["By their coarse meshes of k-points, the list's energies can be several meV off.", "The polarisation is averaged over about 0.1 eV, and is negative since it favours the minority spin.", "This is the lowest state found from 11 collinear starts. The list's distances and energies, per Os, are from rougher runs with fewer k-points, on the structure relaxed from parallel spins. With the two compared states relaxed and with the full k-points, the best other state of short period (spins opposed in 2/5 of the pairs at 5.69 Å and all at 5.74 Å) lies 66 meV per Os higher. An order that turns over less often, as with two layers up and two down, or unevenly, as with one spin in four, lies closer to parallel spins, at +27 meV per Os with the full k-points, but isn't counted as the best other state. The list leaves out further states, from +76 up.", "It is a half-metal, with its gap in the majority spin.", "By the formula's charges, its Os has four 5d electrons, and in an octahedron spin–orbit coupling usually leaves such an ion with no moment (J = 0). So the real crystal may well have no moments on Os, and no order of them. In our tests K₂OsBr₆ and Ba₂YIrO₆ kept their moments even with the coupling, though both are really non-magnetic (Warzanowski et al., doi:10.1103/PhysRevB.108.125120, 2023; and Hammerath et al., arXiv:1707.06027, 2017)."]}}